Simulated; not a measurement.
{"formula": "Rb6SnCl8", "space_group": "R-3", "property": "refractive index and optical absorption", "method": {"name": "r²SCAN+rVV10 by independent particles, moved to HSE06's gap, without excitons, local fields, phonons or spin–orbit coupling", "program": "dft", "known_error": "In our tests on 54 crystals with direct gaps over 1.2 eV, it missed the refractive index measured below the gap by 3% on average, while Abbe numbers were about a quarter too high, and absorption near the edge was often only half the measured."}, "notes": ["The onsets rest on HSE06's gap, which is too narrow in such halides, and leave out excitons, which lower a real edge and so take back part of that error. In our tests on five, that gap lay from 1.5 eV under the measured edge of absorption to 0.3 above it.", "Coordinates of k are in the reciprocal axes of the conventional cell.", "The remaining notes are on the crystal's structure and ground state.", "The gap of a halide in r²SCAN+rVV10 is typically 25 to 35% too narrow, by our tests.", "With spin–orbit coupling a gap in r²SCAN+rVV10 is usually too narrow, so it needn't be nearer the real one than the gap without."], "caution": "Some of these results are doubtful; see the notes after them.", "structure": {"cell": {"a": 9.484, "c": 19.081}, "sites": [["Rb", "18f", 0.0161, 0.4047, 0.9197], ["Sn", "3a", 0, 0, 0], ["Cl", "6c", 0, 0, 0.3421], ["Cl", "18f", 0.0085, 0.2518, 0.0846]], "relaxed_in": "r²SCAN+rVV10", "starting_structure": "a calculated one from the Alexandria database"}, "values": {"refractive_index_at_long_wavelengths": 1.69, "electronic_permittivity": 2.84, "refractive_index_at_589_nm": 1.72, "birefringence_at_long_wavelengths": 0.003, "birefringence_at_589_nm": 0.003, "abbe_number": 26, "onset_of_direct_absorption_at_1_per_μm_eV": 4.77, "onset_above_band_gap_eV": 0.05, "onset_of_direct_absorption_at_10_per_μm_eV": 4.77, "direct_absorption_at_589_nm_per_μm": 0, "efficiency_of_an_ideal_solar_cell_0.5_μm_thick_by_direct_absorption_percent": 0.0}, "ground_state": {"method": "r²SCAN+rVV10", "program": "dft", "energy_above_hull_meV_per_atom": 35, "magnetic_order": "none"}, "notes_on_the_results": {"notes": ["Every transition is moved up by 0.59 eV, which makes the least direct gap 4.77 eV, as in HSE06. The band gap in HSE06 is 4.72 eV, and without phonons nothing is absorbed between the two.", "The transition across r²SCAN+rVV10's least direct gap, at the zone-boundary point k = (0, 0, 1.5), is allowed: its Kane energy 2|p|²/m is 1.22 eV, as a mean over polarisations (0.00 across c and 3.7 along c).", "Up to 12 eV, the mean ε₂, smoothed by 0.1 eV, has peaks of 4.7 at 5.0 eV, 5.6 at 7.1 eV, 3.3 at 9.5 eV and 3.2 at 11.0 eV.", "Spin–orbit coupling, which is left out, narrows the least direct gap by 0.13 eV, and may move the onsets by as much."]}, "run_times": {"this_property": ["HSE06 single point with band energies (15 atoms, 16 k-points, bands at 4 k-points): 24 s on 16 vCPUs (Intel Xeon).", "r²SCAN+rVV10 single point with independent-particle optics (15 atoms, 50 k-points, 148 bands, k·p interpolation between the k-points): 47 s on 4 vCPUs (Intel Xeon).", "r²SCAN+rVV10 single point with independent-particle optics (15 atoms, 50 k-points, 1 k-point for the optics, 41 empty bands): 35 s on 4 vCPUs (Intel Xeon).", "Together these used 12 vCPU-minutes."]}}